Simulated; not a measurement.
{"formula": "Zr2PdPt", "space_group": "Amm2", "property": "relaxed structure and formation energy", "method": {"name": "r²SCAN", "program": "dft", "known_error": "On alloys and other crystals with few anions or none in our tests, it missed measured formation enthalpies by 0.05 eV per atom and volumes by 1.5% on average. Its competing phases and elements may have used any of our builds. Put on one zero, their energies agreed within 0.13 meV per atom in nine of ten, but about one magnetic run in fifty ended in another state."}, "notes": ["A learned potential took the relaxation's first steps, and DFT finished it. No distortion of lower symmetry was looked for, except any that an order of spins or orbitals brings, so the crystal may be unstable against one.", "The values with spin–orbit coupling rest on a further run, with no atom moved. All the others leave it out.", "The hull is built from a list of measured and predicted phases of these elements, in the same method. Most of those were relaxed by a learned potential and then loosely by DFT, which in a few left the potential's cell as it was.", "In our tests the cohesive energies of 22 transition metals missed by 0.4 eV per atom on average, and a compound carries its elements' errors in proportion.", "The states at the Fermi level are averaged over about 0.1 eV.", "A label such as Zr1 counts that element's sites, in the structure's order.", "The formation energy is relative to ω-Zr (lower in r²SCAN than its usual form), fcc Pd (ferromagnetic in r²SCAN, unlike the real metal; the moments lower that metal by about 10 meV per Pd atom) and fcc Pt."], "values": {"formation_energy_eV_per_atom": -0.951, "energy_above_hull_meV_per_atom": 0, "cohesive_energy_eV_per_atom": 6.24, "band_gap_eV": 0.0, "states_at_fermi_level_per_eV_per_atom": 0.41, "unenhanced_sommerfeld_coefficient_mJ_per_K2_per_mol_of_atoms": 0.97, "density_g_per_cm3": 10.53, "volume_Å3_per_atom": 19.08, "magnetic_order": "none", "formation_energy_with_spin_orbit_eV_per_atom": -0.948, "band_gap_with_spin_orbit_eV": 0.0, "states_at_fermi_level_with_spin_orbit_per_eV_per_atom": 0.42, "dimensions_of_bonding": 3, "is_polar": true, "nearest_neighbours_Å": {"Zr–Pd": 2.79, "Zr–Pt": 2.79}, "neighbours": {"Zr1": "4 Pt at 2.79 Å, 3 Pd (1 at 2.80 and 2 at 2.95 Å) and 8 Zr (2 at 3.41, 4 at 3.57 and 2 at 3.63 Å)", "Zr2": "3 Pt (1 at 2.79 and 2 at 2.95 Å), 4 Pd at 2.79 Å and 8 Zr (2 at 3.41, 4 at 3.57 and 2 at 3.63 Å)", "Pd": "7 Zr (4 at 2.79, 1 at 2.80 and 2 at 2.95 Å) and 2 Pt at 2.86 Å", "Pt": "7 Zr (5 at 2.79 and 2 at 2.95 Å) and 2 Pd at 2.86 Å"}, "shortest_distances_of_other_pairs_Å": {"Pd–Pd": 3.41, "Pt–Pt": 3.41}, "lowest_mixture_of_other_formulas": [{"formula": "Zr3Pd2Pt", "space_group": "P2_1/m", "share_of_atoms": 0.75, "formation_energy_eV_per_atom": -0.855, "structure_is_by_analogy": true}, {"formula": "ZrPt", "space_group": "Cmcm", "share_of_atoms": 0.25, "formation_energy_eV_per_atom": -1.207, "structure_is_from": "the Materials Project"}], "energy_above_that_mixture_meV_per_atom": -8}, "structure": {"cell": {"a": 4.302, "b": 3.412, "c": 10.397}, "sites": [["Zr", "2a", 0, 0, 0], ["Zr", "2b", 0.5, 0, 0.281], ["Pd", "2a", 0, 0, 0.7311], ["Pt", "2b", 0.5, 0, 0.5494]], "relaxed_in": "r²SCAN", "before_relaxation": {"source": "a calculated one from the Open Quantum Materials Database", "space_group": "Amm2", "cell": {"a": 4.349, "b": 3.406, "c": 10.424}, "sites": [["Zr", "2a", 0, 0, 0], ["Zr", "2b", 0.5, 0, 0.2831], ["Pd", "2a", 0, 0, 0.7318], ["Pt", "2b", 0.5, 0, 0.5515]]}}, "notes_on_the_results": {"notes": ["Another structure of this formula, one built by analogy with a form of Gd₂PdPt, in space group Pmn2_1, lies 8 meV per atom above the crystal.", "The relaxed crystal is itself among the listed phases, one from OQMD.", "No lower state came from starting with parallel spins."]}, "run_times": {"relaxation_and_ground_state": ["The learned potential PET-MAD, first guess at the structure, which DFT may not use (4 atoms): 14 s on 4 vCPUs (AMD EPYC).", "r²SCAN single point, 4 runs (4 atoms): from 7 s (420 k-points, light settings) to 15 s (420 k-points, spin-polarised, light settings) on 4 vCPUs (AMD EPYC), summing to 42 s.", "r²SCAN relaxation (4 atoms, 480 k-points, 6 steps): 19 s on 4 vCPUs (AMD EPYC).", "r²SCAN relaxation (4 atoms, 3,000 k-points, 6 steps): 23 s on 16 vCPUs (AMD EPYC).", "r²SCAN single point with band energies (4 atoms, 576 k-points, bands at 446 k-points): 29 s on 4 vCPUs (AMD EPYC).", "r²SCAN single point with density of states (4 atoms, 1,944 k-points): 27 s on 4 vCPUs (AMD EPYC).", "r²SCAN+SOC single point with density of states (4 atoms, 1,944 k-points): 28 s on 16 vCPUs (AMD EPYC).", "Together these used 22 vCPU-minutes."]}}